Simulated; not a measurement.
{"formula": "Gd2Ta2O7Cl2", "space_group": "C2/m", "property": "relaxed structure and formation energy", "method": {"name": "r²SCAN", "program": "dft", "known_error": "On oxides and halides in our tests, it missed measured formation enthalpies by 0.07 eV per atom and volumes by 1% on average. Its competing phases and elements may have used any of our builds. Put on one zero, their energies agreed within 0.13 meV per atom in nine of ten, but about one magnetic run in fifty ended in another state."}, "notes": ["A learned potential took the relaxation's first steps, and DFT finished it. No distortion of lower symmetry was looked for, except any that an order of spins or orbitals brings, so the crystal may be unstable against one.", "The values with spin–orbit coupling rest on a further run, with no atom moved and the spins started along c. All the others leave it out.", "The hull is built from a list of measured and predicted phases of these elements, in the same method. Most of those were relaxed by a learned potential and then loosely by DFT, which in a few left the potential's cell as it was.", "In our tests the cohesive energies of 22 transition metals missed by 0.4 eV per atom on average, and a compound carries its elements' errors in proportion.", "A label such as O1 counts that element's sites, in the structure's order.", "Our list of phases has no other structure of this formula, so none was compared.", "Its gap is called direct or indirect in the zone of the magnetic cell, which is twice as large as the crystal's primitive cell and folds its bands.", "In a wide-gap oxide of Ti, V, Nb, Ta, Mo or W, the gap in r²SCAN is typically 0 to 15% below the measured edge of absorption, by our tests.", "r²SCAN can choose the wrong magnetic order, or give one to a crystal that really has none."], "values": {"formation_energy_eV_per_atom": -3.263, "energy_above_hull_meV_per_atom": 0, "cohesive_energy_eV_per_atom": 6.84, "band_gap_eV": 3.68, "gap_is_direct": false, "least_direct_gap_eV": 3.73, "density_g_per_cm3": 7.67, "volume_Å3_per_atom": 14.3, "magnetic_order": "antiferromagnetic", "kind_of_order_is_decided_in_this_method": true, "net_moment_μB_per_formula_unit": 0.0, "formation_energy_with_spin_orbit_eV_per_atom": -3.26, "band_gap_with_spin_orbit_eV": 3.64, "dimensions_of_bonding": 3, "is_polar": false, "nearest_neighbours_Å": {"Ta–O": 1.9, "Gd–O": 2.32, "Gd–Cl": 2.84}, "neighbours": {"Gd": "6 O at 2.32 to 2.58 Å and 3 Cl (2 at 2.84 and 1 at 2.86 Å)", "Ta": "6 O (5 at 1.90 to 1.99 and 1 at 2.24 Å) [TaO₆ octahedron, uneven bonds, angles 72 to 107°]", "O1": "2 Ta at 1.90 Å (180° apart)", "O2": "2 Ta at 1.93 and 2.24 Å (105° apart) and 2 Gd at 2.58 Å", "O3": "1 Ta at 1.99 Å and 3 Gd (1 at 2.32 and 2 at 2.44 Å)", "O4": "2 Ta at 1.97 Å (164° apart) and 1 Gd at 2.41 Å", "Cl": "3 Gd (2 at 2.84 and 1 at 2.86 Å)"}, "shortest_distances_of_other_pairs_Å": {"Ta–Ta": 3.31, "Gd–Ta": 3.31, "Gd–Gd": 3.83}, "lowest_mixture_of_other_formulas": [{"formula": "GdTaO4", "space_group": "P2/c", "share_of_atoms": 0.462, "formation_energy_eV_per_atom": -3.512, "structure_is_from": "the Materials Project"}, {"formula": "GdTa3O9", "space_group": "P2_1/m", "share_of_atoms": 0.333, "formation_energy_eV_per_atom": -3.294, "structure_is_from": "the Materials Project"}, {"formula": "GdCl3", "space_group": "P6_3/m", "share_of_atoms": 0.205, "formation_energy_eV_per_atom": -2.603, "structure_is_from": "the Materials Project"}], "energy_above_that_mixture_meV_per_atom": -10}, "structure": {"cell": {"a": 15.288, "b": 3.891, "c": 6.842, "beta": 113.97}, "sites": [["Gd", "4i", 0.3056, 0, 0.3374], ["Ta", "4i", 0.0349, 0, 0.3007], ["O", "2a", 0, 0, 0], ["O", "4i", 0.0822, 0, 0.6559], ["O", "4i", 0.1773, 0, 0.4357], ["O", "4i", 0.4516, 0, 0.6565], ["Cl", "4i", 0.3205, 0, 0.9345]], "relaxed_in": "r²SCAN", "before_relaxation": {"source": "a calculated one from the Open Quantum Materials Database", "space_group": "C2/m", "cell": {"a": 15.208, "b": 3.898, "c": 6.863, "beta": 114.23}, "sites": [["Gd", "4i", 0.3055, 0, 0.3357], ["Ta", "4i", 0.0352, 0, 0.3011], ["O", "2a", 0, 0, 0], ["O", "4i", 0.0844, 0, 0.6571], ["O", "4i", 0.1786, 0, 0.4352], ["O", "4i", 0.4522, 0, 0.6552], ["Cl", "4i", 0.3197, 0, 0.9346]]}}, "notes_on_the_results": {"notes": ["The lowest orders that were compared lie within 1 meV per magnetic atom of each other, so in this method the crystal would order only below about 10 K, if at all, unless other pairs of spins couple more strongly.", "Through its 6 O and 3 Cl, Gd shares faces with 2 Gd and 2 Ta, edges with 4 Gd, and corners with 3 Ta. Through its 6 O, Ta shares faces with 2 Gd, an edge with 1 Ta, and corners with 3 Gd and 3 Ta (Ta–O–Ta 164 to 180°).", "The formation energy is relative to ferromagnetic hcp Gd, bcc Ta, O₂ molecules and Cl₂ molecules.", "The relaxed crystal is itself among the listed phases, one built by analogy with a form of Sm₂Ta₂O₇Cl₂."]}, "run_times": {"relaxation_and_ground_state": ["The learned potential PET-OMat, first guess at the structure, which DFT may not use (13 atoms): 11 s on 4 vCPUs (AMD EPYC).", "r²SCAN single point, 12 runs (spin-polarised): from 12 s (13 atoms, 36 k-points, light settings) to 27 s (13 atoms, 48 k-points) on 4 vCPUs (AMD EPYC), summing to 3.6 min.", "r²SCAN single point, 6 runs (spin-polarised): from 8 s (26 atoms, 18 k-points, light settings) to 43 s (26 atoms, 120 k-points) on 16 vCPUs (AMD EPYC), summing to 91 s.", "r²SCAN relaxation (13 atoms, 48 k-points, spin-polarised, 6 steps): 10 s on 16 vCPUs (AMD EPYC).", "r²SCAN single point with band energies, 4 runs (26 atoms, spin-polarised): from 18 s (18 k-points, bands at 13 k-points) to 84 s (120 k-points, bands at 125 k-points) on 16 vCPUs, summing to 3.1 min.", "r²SCAN+SOC single point with band energies (26 atoms, 18 k-points, bands at 13 k-points): 69 s on 16 vCPUs (Intel Xeon).", "Together these used 1.8 vCPU-hours."]}}